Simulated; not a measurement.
{"formula": "K2CaNb2O7", "space_group": "I4/mmm", "property": "relaxed structure and formation energy", "method": {"name": "r²SCAN", "program": "dft", "known_error": "On oxides and halides in our tests, it missed measured formation enthalpies by 0.07 eV per atom and volumes by 1% on average. Its competing phases and elements may have used any of our builds. Put on one zero, their energies agreed within 0.13 meV per atom in nine of ten, but about one magnetic run in fifty ended in another state."}, "notes": ["A learned potential took the relaxation's first steps, and DFT finished it. No distortion of lower symmetry was looked for, except any that an order of spins or orbitals brings, so the crystal may be unstable against one.", "The hull is built from a list of measured and predicted phases of these elements, in the same method. Most of those were relaxed by a learned potential and then loosely by DFT, which in a few left the potential's cell as it was.", "In our tests the cohesive energies of 22 transition metals missed by 0.4 eV per atom on average, and a compound carries its elements' errors in proportion.", "A label such as O1 counts that element's sites, in the structure's order.", "The formation energy is relative to bcc K, fcc Ca, bcc Nb and O₂ molecules.", "Our list of phases has no other structure of this formula, so none was compared.", "The gap in r²SCAN is typically 20 to 30% too narrow, by our tests."], "structure": {"cell": {"a": 3.968, "c": 21.575}, "sites": [["K", "4e", 0, 0, 0.1919], ["Ca", "2a", 0, 0, 0], ["Nb", "4e", 0, 0, 0.4045], ["O", "2b", 0, 0, 0.5], ["O", "4e", 0, 0, 0.3187], ["O", "8g", 0, 0.5, 0.0855]], "relaxed_in": "r²SCAN", "before_relaxation": {"source": "a calculated one from the Alexandria database", "space_group": "I4/mmm", "cell": {"a": 4.026, "c": 21.908}, "sites": [["K", "4e", 0, 0, 0.192], ["Ca", "2a", 0, 0, 0], ["Nb", "4e", 0, 0, 0.4046], ["O", "2b", 0, 0, 0.5], ["O", "4e", 0, 0, 0.3186], ["O", "8g", 0, 0.5, 0.0854]]}}, "values": {"formation_energy_eV_per_atom": -2.846, "energy_above_hull_meV_per_atom": 13, "cohesive_energy_eV_per_atom": 5.89, "band_gap_eV": 1.93, "gap_is_direct": false, "least_direct_gap_eV": 2.43, "density_g_per_cm3": 4.07, "volume_Å3_per_atom": 14.16, "magnetic_order": "none", "dimensions_of_bonding": 3, "is_polar": false, "nearest_neighbours_Å": {"Nb–O": 1.85, "Ca–O": 2.71, "K–O": 2.74}, "neighbours": {"K": "9 O (1 at 2.74, 4 at 2.82 and 4 at 3.03 Å)", "Ca": "12 O (8 at 2.71 and 4 at 2.81 Å) [CaO₁₂ cuboctahedron]", "Nb": "6 O (1 at 1.85, 4 at 2.00 and 1 at 2.06 Å) [NbO₆ octahedron, uneven bonds, angles 84 to 96°]", "O1": "2 Nb at 2.06 Å (180° apart) and 4 Ca at 2.81 Å", "O2": "1 Nb at 1.85 Å and 5 K (1 at 2.74 and 4 at 2.82 Å)", "O3": "2 Nb at 2.00 Å (168° apart), 2 Ca at 2.71 Å and 2 K at 3.03 Å"}, "shortest_distances_of_other_pairs_Å": {"Ca–Nb": 3.48, "K–Nb": 3.49, "K–K": 3.76, "Ca–Ca": 3.97, "Nb–Nb": 3.97}, "lowest_mixture_of_other_formulas": [{"formula": "KNbO3", "space_group": "R3m", "share_of_atoms": 0.521, "formation_energy_eV_per_atom": -2.777, "structure_is_from": "the Materials Project"}, {"formula": "Ca4Nb2O9", "space_group": "P2_1/c", "share_of_atoms": 0.312, "formation_energy_eV_per_atom": -3.243, "structure_is_from": "the Materials Project"}, {"formula": "K3NbO4", "space_group": "P-1", "share_of_atoms": 0.167, "formation_energy_eV_per_atom": -2.393, "structure_is_by_analogy": true}], "energy_above_that_mixture_meV_per_atom": 13}, "notes_on_the_results": {"notes": ["Through its 12 O, Ca shares faces with 4 Ca and 8 Nb, and corners with 4 Ca. Through its 6 O, Nb shares faces with 4 Ca, and corners with 5 Nb (Nb–O–Nb 168 to 180°). That count leaves out K.", "No moments survive from a start with parallel spins.", "The band gap is indirect, from the zone-boundary point k = (0.5, 0.5, 0) to Γ. The least direct gap lies at Γ. Here k is in the reciprocal axes of the conventional cell."]}, "run_times": {"relaxation_and_ground_state": ["The learned potential PET-MAD, first guess at the structure, which DFT may not use (12 atoms): 19 s on 4 vCPUs (Intel Xeon).", "r²SCAN single point, 2 runs (12 atoms): 11 s (64 k-points, spin-polarised) and 13 s (256 k-points) on 4 vCPUs (Intel Xeon).", "r²SCAN relaxation (12 atoms, 64 k-points, 6 steps): 16 s on 4 vCPUs (Intel Xeon).", "r²SCAN single point with band energies, 3 runs (12 atoms, 64 k-points): from 9 s (bands at 8 k-points) to 22 s (bands at 56 k-points) on 4 vCPUs (Intel Xeon), summing to 43 s.", "Together these used 6.8 vCPU-minutes."]}}